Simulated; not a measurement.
{"formula": "MnV(P2O7)2", "space_group": "P1", "property": "relaxed structure and formation energy", "method": {"name": "r²SCAN+U (U = 1.7 eV on Mn and 1 eV on V)", "program": "dft", "known_error": "On oxides and halides with a U in our tests, it missed measured formation enthalpies by 0.03 eV per atom and volumes by 1% on average. Its competing phases and elements may have used one too. Put on one zero, their energies agreed within 0.13 meV per atom in nine of ten, but about one magnetic run in fifty ended in another state."}, "notes": ["A learned potential took the relaxation's first steps, and DFT finished it. No distortion of lower symmetry was looked for, except any that an order of spins or orbitals brings, so the crystal may be unstable against one.", "The hull is built from a list of measured and predicted phases of these elements, in the same method. Most of those were relaxed by a learned potential and then loosely by DFT, which in a few left the potential's cell as it was.", "The energies of the metals with a U, and of O₂, F₂ and Cl₂, each have a shift that is fitted to measured formation enthalpies.", "A label such as P1 counts that element's sites, in the structure's order.", "The formation energy is relative to Mn's fitted energy, V's fitted energy, black P (measured enthalpies usually start from red P or else from white P, which lies higher) and O₂'s fitted energy.", "Our list of phases has no other structure of this formula, so none was compared.", "In our tests on oxides, the gap in r²SCAN with a U missed measured ones by 0.5 eV on average, and was about as often too wide as too narrow.", "r²SCAN+U can choose the wrong magnetic order, or give one to a crystal that really has none."], "caution": "Some of these results are doubtful; see the notes after them.", "structure": {"cell": {"a": 4.759, "b": 6.994, "c": 7.987, "alpha": 87.37, "beta": 88.47, "gamma": 73.11}, "sites": [["Mn", "1a", -0.0026, 0.0016, 0.0017], ["V", "1a", 0.4259, 0.544, 0.5021], ["P", "1a", 0.4498, 0.1571, 0.7668], ["P", "1a", 0.6073, 0.765, 0.1802], ["P", "1a", 0.8171, 0.7675, 0.6909], ["P", "1a", 0.9941, 0.3765, 0.2733], ["O", "1a", 0.0558, 0.7126, 0.5534], ["O", "1a", 0.0872, 0.1865, 0.1863], ["O", "1a", 0.1675, 0.1089, 0.811], ["O", "1a", 0.2546, 0.4458, 0.3284], ["O", "1a", 0.3701, 0.8104, 0.0524], ["O", "1a", 0.3796, 0.3482, 0.6524], ["O", "1a", 0.4836, 0.7443, 0.3599], ["O", "1a", 0.603, 0.6417, 0.672], ["O", "1a", 0.6279, 0.1717, 0.9162], ["O", "1a", 0.6363, 0.9933, 0.6412], ["O", "1a", 0.7892, 0.38, 0.4287], ["O", "1a", 0.7975, 0.9033, 0.1836], ["O", "1a", 0.8081, 0.5437, 0.1454], ["O", "1a", 0.9334, 0.7574, 0.8618]], "relaxed_in": "r²SCAN+U (U = 1.7 eV on Mn and 1 eV on V)", "before_relaxation": {"source": "a calculated one from the Materials Project", "space_group": "P1", "cell": {"a": 4.837, "b": 7.035, "c": 8.169, "alpha": 87.38, "beta": 88.63, "gamma": 73.45}, "sites": [["Mn", "1a", 0, 0, 0], ["V", "1a", 0.424, 0.5449, 0.5005], ["P", "1a", 0.4567, 0.1586, 0.7669], ["P", "1a", 0.6043, 0.7625, 0.1784], ["P", "1a", 0.8219, 0.7705, 0.6883], ["P", "1a", 0.9856, 0.3745, 0.2735], ["O", "1a", 0.0609, 0.7208, 0.5543], ["O", "1a", 0.0823, 0.1856, 0.1866], ["O", "1a", 0.1804, 0.1068, 0.8133], ["O", "1a", 0.2396, 0.4459, 0.3329], ["O", "1a", 0.3668, 0.8042, 0.0537], ["O", "1a", 0.3796, 0.35, 0.6544], ["O", "1a", 0.4838, 0.7442, 0.3563], ["O", "1a", 0.6132, 0.6423, 0.6654], ["O", "1a", 0.6379, 0.1762, 0.9119], ["O", "1a", 0.6406, 0.9968, 0.641], ["O", "1a", 0.7783, 0.3746, 0.424], ["O", "1a", 0.7919, 0.9024, 0.1786], ["O", "1a", 0.8036, 0.5411, 0.1455], ["O", "1a", 0.9333, 0.7583, 0.8583]]}}, "values": {"formation_energy_eV_per_atom": -2.337, "energy_above_hull_meV_per_atom": 28, "band_gap_eV": 0.79, "gap_is_direct": false, "least_direct_gap_eV": 0.82, "density_g_per_cm3": 2.97, "volume_Å3_per_atom": 12.7, "magnetic_order": "ferromagnetic", "kind_of_order_is_decided_in_this_method": false, "net_moment_μB_per_formula_unit": 4.0, "dimensions_of_bonding": 3, "is_polar": true, "nearest_neighbours_Å": {"P–O": 1.47, "V–O": 1.84, "Mn–O": 1.92}, "neighbours": {"Mn": "6 O at 1.92 to 2.18 Å [MnO₆ octahedron, uneven bonds, angles 83 to 101°]", "V": "6 O at 1.84 to 1.88 Å [VO₆ octahedron]", "P1, P2, P3 and P4": "4 O at 1.47 to 1.60 Å", "O1, O4, O6, O7, O8 and O11": "1 P at 1.54 to 1.55 Å and 1 V at 1.84 to 1.88 Å (P–O–V 136 to 161°)", "O2, O3, O5, O9 and O12": "1 P at 1.47 to 1.51 Å and 1 Mn at 1.92 to 2.14 Å (P–O–Mn 129 to 148°)", "O10 and O13": "2 P at 1.59 to 1.60 Å (126 to 129° apart)", "O14": "1 P at 1.48 Å and 1 Mn at 2.18 Å (P–O–Mn 128°)"}, "lowest_mixture_of_other_formulas": [{"formula": "MnP3O9", "space_group": "Pccn", "share_of_atoms": 0.65, "formation_energy_eV_per_atom": -2.347, "structure_is_from": "the Materials Project"}, {"formula": "VO(PO4)", "space_group": "P4/n", "share_of_atoms": 0.35, "formation_energy_eV_per_atom": -2.397, "structure_is_from": "the Materials Project"}], "energy_above_that_mixture_meV_per_atom": 28}, "notes_on_the_results": {"notes": ["Through its 6 O, Mn shares corners with 6 P. Through its 6 O, V shares corners with 6 P. Through their 4 O, P1 and P2 each share corners with 2 Mn, 1 V and 1 P (P–O–P 126 to 129°). Through their 4 O, P3 and P4 each share corners with 1 Mn, 2 V and 1 P (P–O–P 126 to 129°).", "The magnetic order is undecided, since the lowest states are too close to rank with confidence.", "The gap depends on the order: in r²SCAN+U and on the same k-points, another state, with opposed spins and no net moment, has a gap that is 0.06 eV wider.", "Occupations of the d shells' natural orbitals, out of 1 for each spin, with U = 1.7 eV on Mn and 1 eV on V: Mn, majority 0.99 × 3, 0.98, 0.39 and minority 0.22, 0.14, 0.08, 0.06, 0.05; V, majority 0.36, 0.35, 0.29, 0.28, 0.25 and minority 0.35 × 2, 0.28, 0.27, 0.24.", "The electrons with a U may settle in several states, and this is the lowest that a search found in this cell.", "The band gap is indirect, from the zone-boundary point k = (0, 0, 0.5) to Γ. Both edges of the gap belong to the majority spin. The least direct gap within one spin lies at the zone-boundary point k = (0, 0, 0.5). Here k is in the reciprocal axes of the conventional cell."]}, "run_times": {"relaxation_and_ground_state": ["The learned potential PET-OMat, first guess at the structure, which DFT may not use (20 atoms): 13 s on 4 vCPUs (AMD EPYC).", "r²SCAN+U single point, 17 runs (spin-polarised): from 13 s (20 atoms, 40 k-points) to 1.8 min (40 atoms, 96 k-points) on 16 vCPUs (AMD EPYC), summing to 10 min.", "r²SCAN+U single point, 2 runs (20 atoms, 24 k-points, spin-polarised, light settings): 23 to 25 s each on 4 vCPUs (AMD EPYC).", "r²SCAN+U search for the lowest filling of the orbitals, 2 runs (20 atoms, 12 k-points, spin-polarised, light settings): 29 to 82 s each on 4 vCPUs (AMD EPYC).", "r²SCAN+U relaxation (20 atoms, 72 k-points, spin-polarised, 8 steps): 43 s on 16 vCPUs (AMD EPYC).", "r²SCAN+U single point with band energies, 2 runs (20 atoms, 192 k-points, spin-polarised): 47 s (bands at 59 k-points) and 95 s (bands at 282 k-points) on 16 vCPUs (AMD EPYC).", "Together these used 3.7 vCPU-hours."]}}